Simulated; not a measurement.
{"series": "O K edges: perfect cells of amorphous In–Ga–Zn oxides in which Zn is 1/4 of the cations", "what_changes": "how much of the rest is Ga, in place of In, and the rate of cooling where the members' names differ in it", "about": "These values are gathered from the members' own records, and the series may have further members that aren't given here. A pair of members is compared in the methods that have both. The methods disagree on it if two put it in opposite orders, each by more than any stated margin, and it's otherwise too close to tell if one is within that margin. Signs are counted likewise. A percentage is null where the mean size is within the margin. Agreement between methods doesn't show that they're right.", "quantities": [{"quantity": "the mean over a film of the edge of an O drawn at random, in eV", "methods_and_checks": ["Plane-wave PAW DFT in VASP 6.6.1, with the potentials In_d, Ga_d_GW, Zn, O and H, at 450 eV, in a periodic amorphous cell of about 72 metal atoms, made self-consistent at the one k-point (¼, ¼, ¼). Each run begins with a rough one in PBEsol, which in a charged cell gives a BRMIX warning, as it starts from neutral atoms. Every run is a single point at a structure that r²SCAN relaxed in our DFT code, in a cell that a learned potential had quenched. The O K edge is the absorption of X-rays by one O's 1s electron, in the dipole approximation, as the mean of three polarisations. The cell is made self-consistent, without spin, with a whole 1s electron or half of one taken from that O and from the cell, in the meta-GGA r²SCAN or LAK. With that density held, the empty levels are found at four special k-points. A line's energy is its level, plus the cost in total energy of the whole hole in the same functional, plus one constant for each method, which puts crystalline ZnO's highest peak at 537.6 eV, the median of seven published spectra, which span 1.1 eV. Lines are Gaussians, 1 eV wide at half height, and there are no vibrations or excitations of a second electron. Everything is for 528 to 548 eV. The edge is where the cross-section first reaches 0.25 Mb, the mean energy is weighted by it, and a peak is a maximum that stands out by 3% of the highest. An initial-state shift is the depth of r²SCAN's 1s level with no hole, less the mean in the perfect cell. The O were drawn at random. In, Ga and Zn count as bonded to O within 2.65, 2.35 and 2.5 Å, and to H within 2.45, 2.2 and 2.25, and H to O within 1.3. At three sites in r²SCAN with a whole hole, a 3×3×3 mesh in place of the four k-points changed the cross-section by 1% on average, and moved the edge and peaks by at most 0.1 eV, though a faint peak can come or go. No larger cell was tried, and no second code has repeated a spectrum. Six measured peaks of crystalline β-Ga₂O₃, In₂O₃ and Mg(OH)₂ were compared with our nearest ones. On the scale that we had fixed beforehand, from the highest peaks of ZnO and MgO, r²SCAN's with a whole hole were 1.0 eV off on average, or 30% of the peaks' spacing, which misses our bar of 15%. That matched different peaks of MgO, so after seeing the spectra we set the scale here on ZnO alone. On it the miss is 0.5 eV (15%) with a whole hole in either functional, which is no fresh test. Half a hole does as well on the oxides, but gives no separate first peak in the hydroxide. The heights weren't checked, and we found no measured spectrum of a film like these or of a defect. The methods share their atoms, so they can agree on a difference that is only the sample's scatter."], "members": [{"member": "In:Ga:Zn = 2:1:1, cooled at 10 K/ps", "note": "Over 64 values, with a standard error of about 0.06.", "r²SCAN, whole hole": 531.87, "r²SCAN, half a hole": 531.78, "LAK, whole hole": 531.83}, {"member": "In:Ga:Zn = 1:2:1, cooled at 10 K/ps", "note": "Over 64 values, with a standard error of about 0.06.", "r²SCAN, whole hole": 532.27, "r²SCAN, half a hole": 532.26, "LAK, whole hole": 532.21}], "agreement": {"margin": 0.09, "all methods": {"on_each_member's_sign": {"agree": 2, "disagree": 0}, "on_each_pair's_order": {"agree": 1, "disagree": 0}}, "r²SCAN, half a hole against r²SCAN, whole hole": {"on_each_member's_sign": {"agree": 2, "disagree": 0}, "on_each_pair's_order": {"agree": 1, "disagree": 0}, "mean_difference": -0.05, "mean_absolute_difference_as_percent_of_the_mean_size": 0.0, "mean_absolute_difference_in_changes_between_members_as_percent_of_their_mean_size": 20.0}, "LAK, whole hole against r²SCAN, whole hole": {"on_each_member's_sign": {"agree": 2, "disagree": 0}, "on_each_pair's_order": {"agree": 1, "disagree": 0}, "mean_difference": -0.05, "mean_absolute_difference_as_percent_of_the_mean_size": 0.0, "mean_absolute_difference_in_changes_between_members_as_percent_of_their_mean_size": 5.0}}}, {"quantity": "the mean over a film of the mean energy of an O drawn at random, in eV", "methods_and_checks": ["Plane-wave PAW DFT in VASP 6.6.1, with the potentials In_d, Ga_d_GW, Zn, O and H, at 450 eV, in a periodic amorphous cell of about 72 metal atoms, made self-consistent at the one k-point (¼, ¼, ¼). Each run begins with a rough one in PBEsol, which in a charged cell gives a BRMIX warning, as it starts from neutral atoms. Every run is a single point at a structure that r²SCAN relaxed in our DFT code, in a cell that a learned potential had quenched. The O K edge is the absorption of X-rays by one O's 1s electron, in the dipole approximation, as the mean of three polarisations. The cell is made self-consistent, without spin, with a whole 1s electron or half of one taken from that O and from the cell, in the meta-GGA r²SCAN or LAK. With that density held, the empty levels are found at four special k-points. A line's energy is its level, plus the cost in total energy of the whole hole in the same functional, plus one constant for each method, which puts crystalline ZnO's highest peak at 537.6 eV, the median of seven published spectra, which span 1.1 eV. Lines are Gaussians, 1 eV wide at half height, and there are no vibrations or excitations of a second electron. Everything is for 528 to 548 eV. The edge is where the cross-section first reaches 0.25 Mb, the mean energy is weighted by it, and a peak is a maximum that stands out by 3% of the highest. An initial-state shift is the depth of r²SCAN's 1s level with no hole, less the mean in the perfect cell. The O were drawn at random. In, Ga and Zn count as bonded to O within 2.65, 2.35 and 2.5 Å, and to H within 2.45, 2.2 and 2.25, and H to O within 1.3. At three sites in r²SCAN with a whole hole, a 3×3×3 mesh in place of the four k-points changed the cross-section by 1% on average, and moved the edge and peaks by at most 0.1 eV, though a faint peak can come or go. No larger cell was tried, and no second code has repeated a spectrum. Six measured peaks of crystalline β-Ga₂O₃, In₂O₃ and Mg(OH)₂ were compared with our nearest ones. On the scale that we had fixed beforehand, from the highest peaks of ZnO and MgO, r²SCAN's with a whole hole were 1.0 eV off on average, or 30% of the peaks' spacing, which misses our bar of 15%. That matched different peaks of MgO, so after seeing the spectra we set the scale here on ZnO alone. On it the miss is 0.5 eV (15%) with a whole hole in either functional, which is no fresh test. Half a hole does as well on the oxides, but gives no separate first peak in the hydroxide. The heights weren't checked, and we found no measured spectrum of a film like these or of a defect. The methods share their atoms, so they can agree on a difference that is only the sample's scatter."], "members": [{"member": "In:Ga:Zn = 2:1:1, cooled at 10 K/ps", "note": "Over 64 values, with a standard error of about 0.03.", "r²SCAN, whole hole": 538.42, "r²SCAN, half a hole": 538.66, "LAK, whole hole": 538.4}, {"member": "In:Ga:Zn = 1:2:1, cooled at 10 K/ps", "note": "Over 64 values, with a standard error of about 0.04.", "r²SCAN, whole hole": 538.61, "r²SCAN, half a hole": 538.96, "LAK, whole hole": 538.58}], "agreement": {"margin": 0.05, "all methods": {"on_each_member's_sign": {"agree": 2, "disagree": 0}, "on_each_pair's_order": {"agree": 1, "disagree": 0}}, "r²SCAN, half a hole against r²SCAN, whole hole": {"on_each_member's_sign": {"agree": 2, "disagree": 0}, "on_each_pair's_order": {"agree": 1, "disagree": 0}, "mean_difference": 0.295, "mean_absolute_difference_as_percent_of_the_mean_size": 0.1, "mean_absolute_difference_in_changes_between_members_as_percent_of_their_mean_size": 57.9}, "LAK, whole hole against r²SCAN, whole hole": {"on_each_member's_sign": {"agree": 2, "disagree": 0}, "on_each_pair's_order": {"agree": 1, "disagree": 0}, "mean_difference": -0.025, "mean_absolute_difference_as_percent_of_the_mean_size": 0.0, "mean_absolute_difference_in_changes_between_members_as_percent_of_their_mean_size": 5.3}}}]}